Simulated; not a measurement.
{"formula": "GaCrRuO6", "space_group": "P4_2nm", "property": "electric field gradients and quadrupole couplings", "method": {"name": "r²SCAN+U (U = 1 eV on Cr)", "program": "dft", "known_error": "In our tests on 74 crystals, none a known magnet or with a U, 83 quadrupole couplings lay typically 10% from the measured ones, but small ones can be far off, and in four salts with nearly degenerate d orbitals Fe's Mössbauer splittings were mostly 1.6 to 3 times too large."}, "notes": ["The gradients are for atoms at rest. Vzz is the tensor's principal value of largest size. A coupling is the size of eQVzz/h, for the isotope's tabulated quadrupole moment Q (Stone, IAEA, INDC(NDS)-0833, 2021). A site's number counts its element's sites in the structure's order.", "The gradients are those of the magnetic state, whose order, uneven filling of the orbitals or slight distortion can give a site a gradient or an asymmetry that the structure's symmetry forbids. Where it makes a site's atoms differ, the largest is given. An NQR line leaves out the hyperfine field of that order, which would split it.", "The remaining notes are on the crystal's structure and ground state.", "r²SCAN+U can choose the wrong magnetic order, or give one to a crystal that really has none."], "caution": "Some of these results are doubtful; see the notes after them.", "structure": {"cell": {"a": 4.501, "c": 8.895}, "sites": [["Ga", "2a", 0, 0, 0], ["Cr", "2a", 0, 0, 0.3296], ["Ru", "2a", 0, 0, 0.6643], ["O", "4c", 0.1936, 0.1936, 0.4983], ["O", "4c", 0.2014, 0.2014, 0.8298], ["O", "4c", 0.1962, 0.1962, 0.1686]], "relaxed_in": "r²SCAN+U (U = 1 eV on Cr)", "starting_structure": "a calculated one from the Alexandria database"}, "values": {"sites": {"Ga": {"Vzz_1e21_V_per_m2": 1.47, "asymmetry": 0.23, "Vzz_axis": "at right angles to c", "isotope": "69Ga", "quadrupole_coupling_size_MHz": 6.07, "highest_NQR_line_MHz": 3.06}, "Cr": {"Vzz_1e21_V_per_m2": -7.01, "asymmetry": 0.27, "isotope": "53Cr", "quadrupole_coupling_size_MHz": 25.4, "highest_NQR_line_MHz": 12.9}, "Ru": {"Vzz_1e21_V_per_m2": -3.28, "asymmetry": 0.81, "isotope": "101Ru", "quadrupole_coupling_size_MHz": 36.4, "highest_NQR_line_MHz": 9.95}, "O1": {"Vzz_1e21_V_per_m2": -7.39, "asymmetry": 0.46, "isotope": "17O", "quadrupole_coupling_size_MHz": 4.58, "highest_NQR_line_MHz": 1.32}, "O2": {"Vzz_1e21_V_per_m2": -4.97, "asymmetry": 0.75, "isotope": "17O", "quadrupole_coupling_size_MHz": 3.08, "highest_NQR_line_MHz": 0.848}, "O3": {"Vzz_1e21_V_per_m2": -6.75, "asymmetry": 0.87, "isotope": "17O", "quadrupole_coupling_size_MHz": 4.18, "highest_NQR_line_MHz": 1.13}}}, "ground_state": {"method": "r²SCAN+U", "program": "dft", "energy_above_hull_meV_per_atom": 26, "magnetic_order": "antiferromagnetic"}, "notes_on_the_results": {"notes": ["By Löwdin's projections, Ga's p orbital along the axis of Vzz holds 0.42 electrons, and the two across it 0.45 each on average. These counts move charge from anions to cations, so they compare only between sites with like neighbours, and to about 0.03 electron. In our tests an imbalance of under 0.2 electron followed the gradient poorly.", "Where the asymmetry is near 1, Vzz's sign and axis say little.", "The remaining notes are on the crystal's structure and ground state.", "The electrons with a U may settle in several states, and this is the lowest that a search found in this cell.", "The crystal has moments on Ru, which has no U, and in our tests on such compounds the gap in r²SCAN+U was typically a third of HSE06's.", "The ground state leaves out spin–orbit coupling, which is strong on Ru, and can change or remove the moments, and with them the order and any gap."]}, "run_times": {"this_property": ["r²SCAN+U single point with electric field gradients (36 atoms, 147 k-points, spin-polarised): 34 s on 16 vCPUs (AMD EPYC).", "r²SCAN+U single point (36 atoms, 147 k-points, spin-polarised): 44 s on 16 vCPUs (AMD EPYC).", "Together these used 21 vCPU-minutes."]}}